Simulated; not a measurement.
{"formula": "Pd2CuZn3", "space_group": "P4/mmm", "property": "Bader charges", "method": {"name": "r²SCAN, with Bader's analysis of the density", "program": "our DFT code", "known_error": "In our tests on over 100 crystals, our DFT code's and VASP's mean charges of an element differed by 0.01 e in the median, and by about 0.3 e at most, in perchlorates, where our DFT code's match a calculation with all the electrons."}, "notes": ["Sites are numbered by element in the order of the structure's list, and are given only where an element's atoms differ by 0.05 e or more.", "A Bader charge is not an oxidation state: in a salt it's usually smaller, and in an alloy it also counts how the atoms share the space.", "Our own script averages the atoms' charges, and gives any maximum of the density on a bond between two like atoms of a non-metal or metalloid to those atoms.", "Electrons between the atoms, as in an electride, count as an atom's unless the density has a maximum there."], "values": {"mean_charges_e": {"Pd": -0.48, "Cu": -0.17, "Zn": 0.38}, "charges_of_unlike_sites_e": {"Zn1": 0.48, "Zn2": 0.33}, "mean_basin_volumes_Å3": {"Pd": 16.6, "Cu": 12.8, "Zn": 11.5}}, "structure": {"cell": {"a": 2.942, "c": 9.321}, "sites": [["Pd", "2g", 0, 0, 0.3285], ["Cu", "1a", 0, 0, 0], ["Zn", "1d", 0.5, 0.5, 0.5], ["Zn", "2h", 0.5, 0.5, 0.1548]], "relaxed_in": "r²SCAN", "starting_structure": "a calculated one from the Alexandria database"}, "ground_state": {"method": "r²SCAN", "program": "our DFT code", "energy_above_hull_meV_per_atom": 15, "magnetic_order": "none"}, "run_times": {"this_property": ["Our DFT code, r²SCAN single point with Bader charges (6 atoms, 1,152 k-points): 16 s on 4 vCPUs (AMD EPYC)."]}}